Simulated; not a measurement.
{"formula": "Zr3NiIr2ZnIn2", "space_group": "Amm2", "property": "electric field gradients and quadrupole couplings", "method": {"name": "r²SCAN", "program": "our DFT code", "known_error": "These runs use's own PAW data, which differ from the ground state's."}, "notes": ["The gradients are for atoms at rest. Vzz is the tensor's principal value of largest size. A coupling is the size of eQVzz/h, for the isotope's tabulated quadrupole moment Q (Stone, IAEA, INDC(NDS)-0833, 2021). A site's number counts its element's sites in the structure's order.", "Spin–orbit coupling is left out, which can move the gradients at and beside Ir and In. In our tests it moved some heavy elements' by next to nothing, and Bi's in Bi₂Se₃ by over half."], "caution": "Some of these results are doubtful; see the notes after them.", "structure": {"cell": {"a": 3.347, "b": 12.825, "c": 7.479}, "sites": [["Zr", "2a", 0, 0, 0], ["Zr", "4d", 0, 0.1939, 0.3711], ["Ni", "2a", 0, 0, 0.5504], ["Ir", "4e", 0.5, 0.1666, 0.0813], ["Zn", "2b", 0.5, 0, 0.3132], ["In", "4e", 0.5, 0.1252, 0.7077]], "relaxed_in": "r²SCAN", "starting_structure": "a calculated one from the Open Quantum Materials Database"}, "values": {"sites": {"Zr1": {"Vzz_1e21_V_per_m2": 9.72, "asymmetry": 0.02, "isotope": "91Zr", "quadrupole_coupling_size_MHz": 41.4, "highest_NQR_line_MHz": 12.4}, "Zr2": {"Vzz_1e21_V_per_m2": 5.14, "asymmetry": 0.48, "isotope": "91Zr", "quadrupole_coupling_size_MHz": 21.9, "highest_NQR_line_MHz": 6.31}, "Ni": {"Vzz_1e21_V_per_m2": 2.5, "asymmetry": 0.51, "isotope": "61Ni", "quadrupole_coupling_size_MHz": 9.79, "highest_NQR_line_MHz": 5.1}, "Ir": {"Vzz_1e21_V_per_m2": 35.0, "asymmetry": 0.22, "Vzz_axis": "along a", "isotope": "191Ir", "quadrupole_coupling_size_MHz": 690, "highest_NQR_line_MHz": 348}, "Zn": {"Vzz_1e21_V_per_m2": 0.93, "asymmetry": 0.23, "isotope": "67Zn", "quadrupole_coupling_size_MHz": 2.73, "highest_NQR_line_MHz": 0.811}, "In": {"Vzz_1e21_V_per_m2": 6.73, "asymmetry": 0.67, "isotope": "115In", "quadrupole_coupling_size_MHz": 126, "highest_NQR_line_MHz": 20.2}}}, "ground_state": {"method": "r²SCAN", "program": "our DFT code", "energy_above_hull_meV_per_atom": 2, "magnetic_order": "none"}, "notes_on_the_results": {"notes": ["By Löwdin's projections in our DFT code, Ir's d orbitals hold 8.05 electrons, and dxy + dx²−y² − (dxz + dyz)/2 − dz² is +0.07, with z along the axis of Vzz. These counts move charge from anions to cations, so they compare only between sites with like neighbours, and to about 0.03 electron. A positive imbalance makes Vzz more positive, but uneven p orbitals, which aren't counted, often outweigh it.", "The gradient at Ir is less sure than the known error says.", "The gradient at Ni is less sure than the known error says. In our repeats of gradients over 0.3 × 10²¹ V/m² that passed our other checks, our DFT code's and VASP's sizes differed by over a quarter at 17 of 48 sites of Ni, against 4% of the sites of most other elements.", "At Zr1, Zr2, Ni, Zn and In, a coarser mesh of k-points may change the gradient by up to a quarter, or by 0.04 × 10²¹ V/m² where it is small."]}, "run_times": {"this_property": ["Our DFT code, r²SCAN single point with electric field gradients (9 atoms, 2,496 k-points): 5.1 min on 4 vCPUs (Intel Xeon).", "Our DFT code, r²SCAN single point with electric field gradients on a coarser k-mesh as a check (9 atoms, 1,248 k-points): 1.9 min on 4 vCPUs (Intel Xeon).", "Our DFT code, r²SCAN single point (9 atoms, 576 k-points): 60 s on 4 vCPUs (AMD EPYC).", "Together these used 32 vCPU-minutes."]}}